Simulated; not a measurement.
{"formula": "CsB3O5", "space_group": "P2_12_12_1", "property": "an insulator's quasiparticle gap, as photoemission measures it", "method": {"name": "G₀W₀, starting from the crystal as relaxed in r²SCAN", "program": "dft", "settings": {"start": "HSE06"}, "as_run": ["G₀W₀ from HSE06, by the DFT code, on the structure that r²SCAN relaxed in the DFT code, with the screening's full dependence on frequency and without spin–orbit coupling or phonons."], "by_quantity": ["band gap, least direct gap: G₀W₀ from HSE06"], "in_general": "One step of many-body perturbation theory corrects a starting functional's band edges for screened exchange and correlation. Excitons, phonons and spin–orbit coupling, which usually lower absorption edges, are left out. Started from r²SCAN it averaged 0.1 eV above 24 simple solids' measured gaps, and started from HSE06 0.3, scattering by 0.2. From r²SCAN, shallow filled d levels left gaps too narrow, by 1.4 eV in CuCl and 0.5 in ZnO, probably partly because our basis is incomplete. The DFT code calculates the quasiparticle levels. Our own scripts extrapolate them in plane waves and k-points, interpolate the corrections onto the crystal's denser bands, and for heavy atoms may estimate spin–orbit coupling from its effect in r²SCAN."}, "notes": ["G₀W₀ from HSE06, by the DFT code, on the structure that r²SCAN relaxed in the DFT code, with the screening's full dependence on frequency and without spin–orbit coupling or phonons."], "values": {"band_gap_by_G₀W₀_from_HSE06_in_eV": 9.25, "least_direct_gap_by_G₀W₀_from_HSE06_in_eV": 9.29, "excess_of_the_least_direct_gap_over_the_band_gap_by_G₀W₀_from_HSE06_in_eV": 0.04}, "structure": {"cell": {"a": 6.047, "b": 8.48, "c": 9.599}, "sites": [["Cs", "4a", 0.0072, 0.2359, 0.1326], ["B", "4a", 0.0306, 0.9255, 0.8038], ["B", "4a", 0.071, 0.1472, 0.6445], ["B", "4a", 0.2364, 0.6275, 0.033], ["O", "4a", 0.0447, 0.7697, 0.7745], ["O", "4a", 0.0891, 0.5619, 0.944], ["O", "4a", 0.1277, 0.4804, 0.6026], ["O", "4a", 0.1682, 0.03, 0.7387], ["O", "4a", 0.2502, 0.2159, 0.5608]], "relaxed_in": "r²SCAN", "starting_structure": "a measured one from the Crystallography Open Database"}, "notes_on_the_results": {"notes": ["Band gap by G₀W₀: 9.25 eV, indirect, from the zone-boundary point k = (0, 0.5, 0) to Γ. The least direct gap is 9.29 eV, at Γ. Other k-points, in another valley or along a flat band, lie so near an edge in energy that whether the gap is direct is too close to tell. Taken at face value, the valence band is 0.03 eV lower at the zone-boundary point k = (0, 0.5, 0.5) than at the zone-boundary point k = (0, 0.5, 0). Here k is in the reciprocal axes of the conventional cell.", "In HSE06, G₀W₀'s two edge states lie 7.21 eV apart. With bare exact exchange in place of HSE06's exchange and correlation they would lie 15.3 eV apart, so screening takes back 6.1 eV. The quasiparticles' weights Z are 0.83 at the top and 0.89 at the bottom.", "Convergence: 16 k-points, with the screening and the empty bands cut off at 100 eV, give an unconverged 8.50 eV. Extrapolating the mesh, from 8 and 16 points, changes that by 0.00 eV. Extrapolating the basis, by runs with harder PAW files and cutoffs of up to 260 eV on a coarser mesh, from r²SCAN, and by a remainder that is fitted to higher cutoffs in small cells, changes it by +0.76 eV. The numerical error is about ±0.12 eV, mostly from the basis.", "Spin–orbit coupling changes r²SCAN's gap by under 0.02 eV."], "on_the_method": {"caveats": ["The numerical error is about ±0.12 eV, mostly from the basis."], "uncertainty_of_the_calculation": {"band gap": "0.12 eV"}}}, "run_times": {"this_calculation": ["G₀W₀@HSE06 quasiparticle energies with their ground state (36 atoms, 8 k-points, 1,214 bands, 100 eV screening cutoff): 61 s on 16 vCPUs (AMD EPYC).", "G₀W₀@HSE06 quasiparticle energies with their ground state (36 atoms, 16 k-points, 1,214 bands, 100 eV screening cutoff): 87 s on 60 vCPUs (AMD EPYC).", "G₀W₀@r²SCAN quasiparticle energies with their ground state, 2 runs (36 atoms, 2 k-points): 36 s (1,214 bands, 100 eV screening cutoff) and 2.1 min (1,299 bands, 105 eV screening cutoff) on 4 vCPUs (AMD EPYC).", "G₀W₀@r²SCAN quasiparticle energies with their ground state (36 atoms, 2 k-points, 2,465 bands, 165 eV screening cutoff): 86 s on 16 vCPUs (AMD EPYC).", "G₀W₀@r²SCAN quasiparticle energies with their ground state (36 atoms, 2 k-points, 4,782 bands, 260 eV screening cutoff): 2.4 min on 60 vCPUs (AMD EPYC).", "r²SCAN single point with band energies (36 atoms, 24 k-points, bands at 2 k-points): 13 s on 4 vCPUs (AMD EPYC).", "r²SCAN+SOC single point with band energies (36 atoms, 24 k-points, with a search for the band edges over many further k-points): 32 s on 16 vCPUs (AMD EPYC).", "Together these used 4.8 vCPU-hours."]}}